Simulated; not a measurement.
{"formula": "La3Rh2", "space_group": "R-3c", "property": "electric field gradients and quadrupole couplings", "method": {"name": "r²SCAN", "program": "dft", "known_error": "In our tests on 74 crystals, 83 quadrupole couplings of various elements lay typically 10% from the measured ones, and within 25% four times in five, though small ones can be far off."}, "notes": ["The gradients are for atoms at rest. Vzz is the tensor's principal value of largest size. A coupling is the size of eQVzz/h, for the isotope's tabulated quadrupole moment Q (Stone, IAEA, INDC(NDS)-0833, 2021)."], "caution": "Some of these results are doubtful; see the notes after them.", "values": {"sites": {"La": {"Vzz_1e21_V_per_m2": 6.06, "asymmetry": 0.81, "Vzz_axis": "at 63° to its shortest bond (to Rh)", "isotope": "139La", "quadrupole_coupling_size_MHz": 30.2, "highest_NQR_line_MHz": 6.02}, "Rh": {"Vzz_1e21_V_per_m2": -5.53, "asymmetry": 0.0}}}, "structure": {"cell": {"a": 7.172, "c": 19.826}, "sites": [["La", "18e", 0.3356, 0, 0.25], ["Rh", "12c", 0, 0, 0.1702]], "relaxed_in": "r²SCAN", "starting_structure": "a calculated one from the Alexandria database"}, "ground_state": {"method": "r²SCAN", "program": "dft", "energy_above_hull_meV_per_atom": 22, "magnetic_order": "none"}, "notes_on_the_results": {"notes": ["At Rh, a coarser mesh of k-points may change the gradient by up to a quarter, or by 0.04 × 10²¹ V/m² where it is small.", "Where the asymmetry is near 1, Vzz's sign and axis say little."]}, "run_times": {"this_property": ["r²SCAN single point with electric field gradients, 2 runs (10 atoms): 13 s (9×9×9 k-mesh) and 24 s (12×12×12 k-mesh) on 16 vCPUs (AMD EPYC)."]}}